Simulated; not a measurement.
{"formula": "YCu2Zn4", "space_group": "I4/mmm", "property": "relaxed structure and formation energy", "method": {"name": "r²SCAN", "program": "dft", "known_error": "On alloys and other crystals with few anions or none in our tests, it missed measured formation enthalpies by 0.05 eV per atom and volumes by 1.5% on average. Its competing phases and elements may have used any of our builds. Put on one zero, their energies agreed within 0.13 meV per atom in nine of ten, but about one magnetic run in fifty ended in another state."}, "notes": ["A learned potential took the relaxation's first steps, and DFT finished it. No distortion of lower symmetry was looked for, except any that an order of spins or orbitals brings, so the crystal may be unstable against one.", "The hull is built from a list of measured and predicted phases of these elements, in the same method. Most of those were relaxed by a learned potential and then loosely by DFT, which in a few left the potential's cell as it was.", "In our tests the cohesive energies of 22 transition metals missed by 0.4 eV per atom on average, and a compound carries its elements' errors in proportion.", "The states at the Fermi level are averaged over about 0.1 eV.", "The formation energy is relative to hcp Y (ferromagnetic in r²SCAN, unlike the real metal; the moments lower that metal by about 40 meV per Y atom), fcc Cu and hcp Zn.", "Our list of phases has no other structure of this formula, so none was compared."], "values": {"formation_energy_eV_per_atom": -0.258, "energy_above_hull_meV_per_atom": 65, "cohesive_energy_eV_per_atom": 2.8, "band_gap_eV": 0.0, "states_at_fermi_level_per_eV_per_atom": 0.29, "unenhanced_sommerfeld_coefficient_mJ_per_K2_per_mol_of_atoms": 0.69, "density_g_per_cm3": 7.51, "volume_Å3_per_atom": 15.09, "magnetic_order": "none", "dimensions_of_bonding": 3, "is_polar": false, "nearest_neighbours_Å": {"Cu–Cu": 2.5, "Zn–Zn": 2.51, "Y–Zn": 2.82}, "neighbours": {"Y": "12 Zn (4 at 2.82 and 8 at 3.06 Å)", "Cu": "2 Cu at 2.50 Å and 8 Zn at 2.67 Å", "Zn": "4 Zn (2 at 2.51 and 2 at 2.71 Å), 4 Cu at 2.67 Å and 3 Y (1 at 2.82 and 2 at 3.06 Å)"}, "shortest_distances_of_other_pairs_Å": {"Y–Cu": 3.48}, "lowest_mixture_of_other_formulas": [{"formula": "YCu2Zn3", "space_group": "P6/mmm", "share_of_atoms": 0.651, "formation_energy_eV_per_atom": -0.342, "structure_is_by_analogy": true}, {"formula": "Y2Cu3Zn14", "space_group": "R-3m", "share_of_atoms": 0.326, "formation_energy_eV_per_atom": -0.3, "structure_is_from": "our own calculations"}, {"formula": "Cu3Zn", "space_group": "Pm-3m", "share_of_atoms": 0.023, "formation_energy_eV_per_atom": -0.076, "structure_is_by_analogy": true}], "energy_above_that_mixture_meV_per_atom": 65}, "structure": {"cell": {"a": 6.501, "c": 5}, "sites": [["Y", "2a", 0, 0, 0], ["Cu", "4d", 0, 0.5, 0.25], ["Zn", "8h", 0.3072, 0.3072, 0]], "relaxed_in": "r²SCAN", "before_relaxation": {"source": "a calculated one from the Alexandria database", "space_group": "I4/mmm", "cell": {"a": 6.616, "c": 5.021}, "sites": [["Y", "2a", 0, 0, 0], ["Cu", "4d", 0, 0.5, 0.25], ["Zn", "8h", 0.3067, 0.3067, 0]]}}, "notes_on_the_results": {"notes": ["No lower state came from starting with parallel spins."]}, "run_times": {"relaxation_and_ground_state": ["The learned potential PET-MAD, first guess at the structure, which DFT may not use (7 atoms): 14 s on 4 vCPUs (AMD EPYC).", "r²SCAN single point, 5 runs (7 atoms): from 6 s (7×7×7 k-mesh, light settings) to 10 s (864 k-points) on 4 vCPUs (AMD EPYC), summing to 41 s.", "r²SCAN relaxation (7 atoms, 360 k-points, 5 steps): 15 s on 4 vCPUs (AMD EPYC).", "r²SCAN single point with band energies (7 atoms, 8×8×8 k-mesh, bands at 216 k-points): 20 s on 4 vCPUs (AMD EPYC).", "Together these used 6.0 vCPU-minutes."]}}